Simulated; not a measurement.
{"formula": "C18H8BrCl2F3N4", "space_group": "P-1", "property": "Bader charges", "method": {"name": "r²SCAN+rVV10, with Bader's analysis of the density", "program": "our DFT code", "known_error": "In our tests on over 100 crystals, our DFT code's and VASP's mean charges of an element differed by 0.01 e in the median, and by about 0.3 e at most, in perchlorates, where our DFT code's match a calculation with all the electrons."}, "notes": ["Sites are numbered by element in the order of the structure's list, and are given only where an element's atoms differ by 0.05 e or more.", "A Bader charge is not an oxidation state: in a salt it's usually smaller, and in an alloy it also counts how the atoms share the space.", "Our own script averages the atoms' charges, and gives any maximum of the density on a bond between two like atoms of a non-metal or metalloid to those atoms.", "The remaining notes are on the crystal's structure and ground state.", "In a crystal of molecules, the gap in r²SCAN+rVV10 was typically 35 to 45% narrower than by G₀W₀ in our tests."], "values": {"mean_charges_e": {"C": 0.32, "H": 0.1, "N": -1.01, "Br": -0.07, "Cl": -0.2, "F": -0.68}, "charges_of_unlike_sites_e": {"C1": 0.63, "C2": 0.1, "C3": 0.94, "C4": 0.01, "C5": 0.05, "C6": 0.49, "C7": 0.92, "C8": 0.02, "C9": 0.11, "C10": 1.86, "C11": 0.05, "C12": 0.7, "C13": -0.13, "C14": 0.02, "C15": 0.0, "C16": 0.01, "C17": -0.04, "C18": -0.02, "N1": -0.6, "N2": -0.87, "N3": -1.27, "N4": -1.31}, "mean_basin_volumes_Å3": {"C": 9.6, "H": 6.0, "N": 15.9, "Br": 35.8, "Cl": 30.1, "F": 15.6}}, "structure": {"cell": {"a": 9.549, "b": 9.395, "c": 11.426, "alpha": 69.67, "beta": 69.15, "gamma": 68.63}, "sites": [["C", "2i", 0.0036, 0.1939, 0.2516], ["C", "2i", 0.0732, 0.6478, 0.1632], ["C", "2i", 0.1033, 0.8868, 0.733], ["C", "2i", 0.1077, 0.1482, 0.3276], ["C", "2i", 0.1198, 0.7853, 0.1108], ["C", "2i", 0.1544, 0.5172, 0.1116], ["C", "2i", 0.1815, 0.2673, 0.279], ["C", "2i", 0.2515, 0.7895, 0.0077], ["C", "2i", 0.2791, 0.5291, 0.0015], ["C", "2i", 0.3102, 0.9328, 0.9649], ["C", "2i", 0.331, 0.6639, 0.9504], ["C", "2i", 0.3196, 0.2272, 0.4199], ["C", "2i", 0.3363, 0.7144, 0.4648], ["C", "2i", 0.3654, 0.6215, 0.5832], ["C", "2i", 0.4367, 0.251, 0.4583], ["C", "2i", 0.4204, 0.8213, 0.3826], ["C", "2i", 0.4663, 0.1613, 0.5781], ["C", "2i", 0.4798, 0.6387, 0.6204], ["H", "2i", 0.0561, 0.8846, 0.1533], ["H", "2i", 0.1258, 0.0444, 0.4056], ["H", "2i", 0.2549, 0.1449, 0.492], ["H", "2i", 0.3006, 0.5366, 0.6444], ["H", "2i", 0.4328, 0.67, 0.8691], ["H", "2i", 0.3992, 0.0786, 0.6404], ["H", "2i", 0.3981, 0.8891, 0.2896], ["H", "2i", 0.5076, 0.5646, 0.7101], ["N", "2i", 0.0096, 0.3305, 0.1612], ["N", "2i", 0.12, 0.371, 0.1785], ["N", "2i", 0.1895, 0.9573, 0.7149], ["N", "2i", 0.2921, 0.299, 0.3083], ["Br", "2i", 0.1806, 0.6906, 0.4123], ["Cl", "2i", 0.0812, 0.3656, 0.7013], ["Cl", "2i", 0.3701, 0.3713, 0.9322], ["F", "2i", 0.2002, 0.0675, 0.9353], ["F", "2i", 0.353, 0.9453, 0.0611], ["F", "2i", 0.4346, 0.9287, 0.8621]], "relaxed_in": "r²SCAN+rVV10", "starting_structure": "a measured one from the Crystallography Open Database"}, "ground_state": {"method": "r²SCAN+rVV10", "program": "our DFT code", "energy_above_hull_meV_per_atom": 333, "magnetic_order": "none"}, "notes_on_the_results": {"notes": ["The remaining notes are on the crystal's structure and ground state.", "Its volume ends 9% smaller than in the measured structure from which it began. The calculation leaves out thermal and zero-point expansion."]}, "run_times": {"this_property": ["Our DFT code, r²SCAN+rVV10 single point with Bader charges (72 atoms, 48 k-points): 87 s on 16 vCPUs (Intel Xeon)."]}}